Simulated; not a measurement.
{"formula": "GdMnGe2O7", "space_group": "Cmme", "property": "band gap", "method": {"name": "HSE06, without phonons or spin–orbit coupling", "program": "dft", "known_error": "In our tests on 44 magnetic insulators of 3d metals, HSE06 missed the measured gap, mostly an edge of absorption, by 0.7 eV on average, and was usually too wide."}, "notes": ["HSE06's band edges were sought on its k-mesh, at points where the ground state's bands lie at or near their edges, and where its own levels pointed to a narrower gap. So a place that symmetry doesn't fix is usually taken from those bands, and is only rough.", "Excitations within a partly filled d shell can absorb light far below this gap.", "HSE06 with spin–orbit coupling isn't set up here for magnets.", "Coordinates of k are in the reciprocal axes of the conventional cell.", "The remaining notes are on the crystal's structure and ground state.", "r²SCAN+U can choose the wrong magnetic order, or give one to a crystal that really has none."], "caution": "The crystal's structure or ground state is in some doubt; see the notes after the results.", "values": {"band_gap_eV": 3.6, "gap_type": "indirect", "valence_top_at": "zone-boundary point k = (0, 1, 0)", "conduction_bottom_at": "near k = (0.21, 0.92, 0.4)", "least_direct_gap_eV": 3.77, "least_direct_gap_at": "near k = (0.67, 0, 0.08)", "band_gap_with_spin_orbit_eV": null, "sizes_of_the_largest_moments_within_atomic_spheres_μB": {"Gd": 6.9, "Mn": 3.33}}, "structure": {"cell": {"a": 7.867, "b": 13.531, "c": 4.751}, "sites": [["Gd", "4a", 0.25, 0, 0], ["Mn", "4e", 0.25, 0.25, 0], ["Ge", "8m", 0, 0.137, 0.4802], ["O", "4g", 0, 0.25, 0.685], ["O", "8m", 0, 0.0468, 0.7391], ["O", "16o", 0.1726, 0.1459, 0.2421]], "relaxed_in": "r²SCAN+U (U = 1.7 eV on Mn)", "starting_structure": "a calculated one from the Materials Project"}, "ground_state": {"method": "r²SCAN+U", "program": "dft", "energy_above_hull_meV_per_atom": 0, "band_gap_eV": 2.12, "magnetic_order": "antiferromagnetic", "kind_of_order_is_decided_in_this_method": false}, "notes_on_the_results": {"notes": ["The remaining notes are on the crystal's structure and ground state.", "The magnetic order is undecided, since the lowest states are too close to rank with confidence."]}, "run_times": {"this_property": ["HSE06 single point with band energies (22 atoms, 45 k-points, bands at 7 k-points, spin-polarised): 2.3 min on 16 vCPUs (AMD EPYC)."]}}